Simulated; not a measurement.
{"formula": "AgZn2InS4", "space_group": "I-42m", "property": "Seebeck coefficient against doping and temperature", "of": {"carriers": "holes"}, "method": {"name": "Boltzmann equation at a constant relaxation time, on r²SCAN's bands with spin–orbit coupling", "program": "The DFT code and BoltzTraP2 26.3.1"}, "notes": ["BoltzTraP2 interpolated the bands from 153 k-points that symmetry leaves distinct, and misses further points near the edges by about 1 meV.", "Each mass is that of one parabolic band with as many holes and the same conductivity or Seebeck coefficient.", "The values without an axis are for grains of all orientations side by side.", "While one sign of carrier conducts, the coefficient depends on how the relaxation time changes with energy, and not on its length. The second set of values has scattering in proportion to the density of states, which in doped crystals missed measurements by more, nearly always falling short, and sometimes had the wrong sign.", "Doping only moves the Fermi level in the static crystal's bands, which is crude at 10²¹ per cm³. Phonon drag and polarons are left out, and whether the crystal can be so doped or so heated isn't calculated.", "The remaining notes are on the crystal's structure and ground state.", "r²SCAN puts Cu's and Ag's filled d levels too high, so such a compound's gap is typically 0.6 to 1.1 eV too narrow, and can close."], "caution": "Some of these results are doubtful; see the notes after them.", "structure": {"cell": {"a": 5.588, "c": 11.236}, "sites": [["Ag", "2a", 0, 0, 0], ["Zn", "4d", 0, 0.5, 0.25], ["In", "2b", 0, 0, 0.5], ["S", "8i", 0.2455, 0.2455, 0.3637]], "relaxed_in": "r²SCAN", "starting_structure": "a calculated one, made by putting other elements into a structure from the Materials Project or the Crystallography Open Database and relaxing it with the learned potential PET-OMat"}, "values": {"net_doping_per_cm3": [1e+18, 1e+19, 1e+20, 1e+21], "seebeck_coefficient_microvolt_per_K": {"300 K": [584, 387, 203, 86], "600 K": [706, 508, 315, 150], "900 K": [769, 571, 375, 191]}, "seebeck_coefficient_with_scattering_by_density_of_states_microvolt_per_K": {"300 K": [502, 306, 130, 27], "600 K": [612, 414, 223, 72], "900 K": [668, 483, 288, 116]}, "seebeck_coefficient_by_axis_microvolt_per_K": {"a": {"300 K": [583, 386, 202, 84], "600 K": [703, 505, 312, 149], "900 K": [768, 570, 374, 191]}, "c": {"300 K": [584, 388, 207, 90], "600 K": [712, 514, 321, 154], "900 K": [773, 575, 378, 192]}}, "conductivity_over_relaxation_time_1e18_per_ohm_m_s": {"300 K": [0.032, 0.32, 3.0, 24], "600 K": [0.026, 0.26, 2.6, 22], "900 K": [0.022, 0.22, 2.2, 20]}, "conductivity_over_relaxation_time_by_axis_1e18_per_ohm_m_s": {"a": {"300 K": [0.034, 0.34, 3.3, 26], "600 K": [0.028, 0.28, 2.7, 23], "900 K": [0.023, 0.23, 2.3, 21]}, "c": {"300 K": [0.027, 0.26, 2.5, 22], "600 K": [0.023, 0.23, 2.2, 20], "900 K": [0.019, 0.19, 1.9, 18]}}, "undoped_seebeck_coefficient_microvolt_per_K": {"900 K": -579}, "undoped_seebeck_coefficient_with_scattering_by_density_of_states_microvolt_per_K": {"900 K": -816}, "undoped_seebeck_coefficient_by_axis_microvolt_per_K": {"a": {"900 K": -567}, "c": {"900 K": -605}}, "undoped_conductivity_over_relaxation_time_1e18_per_ohm_m_s": {"900 K": 0.00069}, "undoped_conductivity_over_relaxation_time_by_axis_1e18_per_ohm_m_s": {"a": {"900 K": 0.0007}, "c": {"900 K": 0.00067}}, "undoped_carriers_of_each_sign_per_cm3": {"900 K": 4600000000000000.0}, "fermi_level_below_the_valence_band_top_eV": {"300 K": [-0.1, -0.04, 0.03, 0.15], "600 K": [-0.28, -0.16, -0.04, 0.12], "900 K": [-0.49, -0.31, -0.13, 0.08]}, "conductivity_mass_in_electron_masses": {"300 K": [0.89, 0.89, 0.93, 1.2], "600 K": [1.1, 1.1, 1.1, 1.3], "900 K": [1.3, 1.3, 1.3, 1.4]}, "seebeck_mass_in_electron_masses": {"300 K": [2.0, 2.0, 2.1, 3.0], "600 K": [2.6, 2.6, 2.7, 3.1], "900 K": [2.8, 2.8, 2.9, 3.0]}, "highest_power_factor_over_relaxation_time_1e10_W_per_m_K2_s": {"300 K": 18, "600 K": 51, "900 K": 72}, "doping_at_that_power_factor_per_cm3": {"300 K": 1e+21, "600 K": 1e+21, "900 K": 1e+21}, "seebeck_coefficient_at_that_power_factor_microvolt_per_K": {"300 K": 86, "600 K": 150, "900 K": 191}, "with_a_coefficient_of_at_least_100_microvolt_per_K": {"highest_power_factor_over_relaxation_time_1e10_W_per_m_K2_s": {"300 K": 17}, "doping_at_that_power_factor_per_cm3": {"300 K": 7e+20}, "seebeck_coefficient_at_that_power_factor_microvolt_per_K": {"300 K": 101}}, "gap_of_these_bands_eV": 1.51}, "ground_state": {"method": "r²SCAN", "program": "dft", "energy_above_hull_meV_per_atom": 18, "magnetic_order": "none"}, "notes_on_the_results": {"notes": ["The bands have a gap of 1.51 eV, against a gap of 1.52 eV without spin–orbit coupling.", "Within 0.3 eV of their top, the valence bands have maxima at Γ (one valley, shared by 2 bands) and at Γ (one valley, 0.18 eV lower).", "At 900 K and light doping, the undoped crystal's own electrons and holes shrink the second set's values, which then hang on the gap.", "The undoped values hang on the gap, and the coefficient above all on the assumption that electrons and holes have the same relaxation time. At 900 K they hold only for a perfect crystal, since a real one's defects can outnumber so few carriers. At 900 K the coefficient can be tens of μV/K off, since the sums count no state over 18 kT from the Fermi level. At 300 and 600 K the gap is too wide for the sums to give them.", "The highest power factor is sought among the dopings of 10¹⁷ to 10²¹ per cm³ that give the coefficient the carriers' own sign, and leave the Fermi level within 0.5 eV of the gap. At 300, 600 and 900 K it is still rising at one of those limits. At 300 K its coefficient is under 100 μV/K in size, so the carriers' own conduction of heat would leave a poor thermoelectric."], "on_the_method": {"known_error": "In our only tests with gaps over 1 eV in r²SCAN, on three oxides and TiCoSb, whose gaps reach 2.2 eV, it fell short of all 14 measured coefficients, typically by a third."}}, "run_times": {"this_property": ["r²SCAN+SOC single point with band energies, 3 runs (8 atoms, 75 k-points): from 13 s (bands at 30 k-points) to 24 s (bands at 93 k-points) on 16 vCPUs (AMD EPYC), summing to 54 s.", "r²SCAN+SOC single point with band energies (8 atoms, 75 k-points, bands at 3 k-points): 18 s on 4 vCPUs (AMD EPYC).", "BoltzTraP2, band interpolation and Boltzmann transport (8 atoms, 10 bands, 153 irreducible k-points): 17 s on 4 vCPUs (AMD EPYC).", "BoltzTraP2, band interpolation and search for valleys (8 atoms, 10 bands, 153 irreducible k-points): 16 s on 4 vCPUs (AMD EPYC).", "Together these used 18 vCPU-minutes."]}}